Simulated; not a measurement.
{"formula": "Ag2TcI6", "space_group": "R-3", "property": "Bader charges", "method": {"name": "r²SCAN+rVV10, with Bader's analysis of the density", "program": "our DFT code", "known_error": "In our tests on over 100 crystals, our DFT code's and VASP's mean charges of an element differed by 0.01 e in the median, and by about 0.3 e at most, in perchlorates, where our DFT code's match a calculation with all the electrons."}, "notes": ["A Bader charge is not an oxidation state: in a salt it's usually smaller, and in an alloy it also counts how the atoms share the space.", "Our own script averages the atoms' charges, and gives any maximum of the density on a bond between two like atoms of a non-metal or metalloid to those atoms.", "The values leave out spin–orbit coupling.", "The remaining notes are on the crystal's structure and ground state.", "Without a U, the gap in r²SCAN+rVV10 of a compound with moments on an open d shell can be several times too narrow.", "r²SCAN+rVV10 can choose the wrong magnetic order, or give one to a crystal that really has none."], "caution": "The crystal's structure or ground state is in some doubt; see the notes after the results.", "structure": {"cell": {"a": 7.279, "c": 19.433}, "sites": [["Ag", "6c", 0, 0, 0.3192], ["Tc", "3a", 0, 0, 0], ["I", "18f", 0.0172, 0.3136, 0.0829]], "relaxed_in": "r²SCAN+rVV10", "starting_structure": "a calculated one, made by putting other elements into a structure from the Materials Project or the Crystallography Open Database and relaxing it with the learned potential PET-OMat"}, "values": {"mean_charges_e": {"Ag": 0.39, "Tc": 1.01, "I": -0.3}, "mean_basin_volumes_Å3": {"Ag": 20.8, "Tc": 16.1, "I": 39.9}}, "ground_state": {"method": "r²SCAN+rVV10", "program": "our DFT code", "energy_above_hull_meV_per_atom": 0, "magnetic_order": "antiferromagnetic"}, "notes_on_the_results": {"notes": ["The remaining notes are on the crystal's structure and ground state.", "The crystal's relaxation moved far from the starting structure.", "A non-collinear magnetic order, of which none was calculated, is likely to be lower."]}, "run_times": {"this_property": ["Our DFT code, r²SCAN+rVV10 single point with Bader charges (18 atoms, 64 k-points, spin-polarised): 2.1 min on 16 vCPUs (Intel Xeon)."]}}